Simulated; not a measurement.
{"formula": "Ba2MgWO6", "space_group": "Fm-3m", "property": "the optical frequencies, with the atoms that move in each", "method": {"name": "lattice dynamics at Γ, starting from the crystal as relaxed in HSEsol", "program": "our DFT code", "run_in": "HSEsol", "as_run": ["Our DFT code calculated the vibrations at Γ by perturbation theory in HSEsol, for the relaxed crystal."], "in_general": "The harmonic frequencies at the zone centre of the primitive cell are calculated in the ground state's own method and magnetic order, for a metal or an insulator. They leave out the longitudinal shift, anharmonicity and the rest of the zone, so they can't show that a crystal is stable. Against 15 or more crystals' measurements, r²SCAN's and HSE06's highest frequency was typically 2 or 3% off, more if soft. Our DFT code gives the force constants, or VASP the forces on displaced atoms, from which our own scripts take them. The scripts impose the crystal's symmetry and the acoustic sum rule, and find the modes."}, "notes": ["Our DFT code calculated the vibrations at Γ by perturbation theory in HSEsol, for the relaxed crystal."], "values": {"lowest_optical_vibration_at_Γ_in_cm⁻¹": 123, "highest_vibration_at_Γ_without_the_longitudinal_shift_in_cm⁻¹": 850}, "structure": {"cell": {"a": 8.032}, "sites": [["Ba", "8c", 0.25, 0.25, 0.25], ["Mg", "4a", 0, 0, 0], ["W", "4b", 0.5, 0.5, 0.5], ["O", "24e", 0.2621, 0, 0]], "relaxed_in": "HSEsol", "starting_structure": "a measured one from the Crystallography Open Database"}, "notes_on_the_results": {"notes": ["Optical vibrations at Γ in cm⁻¹, each with the element that has the largest share of its kinetic energy: 123 (×3, 100% Ba), 138 (×3, 52% Ba), 140 (×3, 100% O), 269 (×3, 100% O), 291 (×3, 47% O), 335 (×3, 51% Mg), 447 (×3, 100% O), 581 (×2, 100% O), 613 (×3, 96% O), 850 (100% O). In a polar crystal these are the transverse frequencies.", "Each element's frequency in cm⁻¹, if one of its atoms moved in every primitive cell, all in step, with the other atoms held, as a root mean square over sites and directions: Ba 113, Mg 310, W 239 and O 445. The root mean square of all the frequencies at Γ, with the three acoustic ones as zero, is 369 cm⁻¹."]}, "run_times": {"this_calculation": ["Our DFT code, HSEsol DFPT Γ-point phonons with their ground state (10 atoms, 4×4×4 k-mesh): 2.7 min on 16 vCPUs (AMD EPYC)."]}}